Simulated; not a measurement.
{"formula": "La3BiSn4O14", "space_group": "R-3m", "property": "spin–orbit splittings at the band edges", "method": {"name": "r²SCAN with spin–orbit coupling", "program": "dft", "known_error": "In our tests on 11 semiconductors with no atom heavier than tellurium, r²SCAN's split-off energies were typically 5% under the measured ones (in Carrier and Wei, arXiv:cond-mat/0403409), while its gaps are usually too narrow, and its spin splittings have had only one test against measurement (Sakano et al., arXiv:1205.3005)."}, "notes": ["The bands, and so the gap, were made self-consistent with spin–orbit coupling, with no atom moved.", "The crystal has an inversion, which with time reversal keeps every level twofold, so no band's spins are split.", "Coordinates of k are in the reciprocal axes of the conventional cell."], "structure": {"cell": {"a": 7.58, "c": 18.472}, "sites": [["La", "9d", 0.5, 0, 0.5], ["Bi", "3a", 0, 0, 0], ["Sn", "3b", 0, 0, 0.5], ["Sn", "9e", 0.5, 0, 0], ["O", "6c", 0, 0, 0.1237], ["O", "18h", 0.1369, 0.8631, 0.4435], ["O", "18h", 0.1366, 0.8634, 0.6931]], "relaxed_in": "r²SCAN", "starting_structure": "a guess, made by putting other elements into another crystal's structure, and relaxing or resizing it with learned potentials"}, "values": {"r²SCAN_gap_without_the_coupling_eV": 3.8, "r²SCAN_gap_with_the_coupling_eV": 3.77, "valence_top_at": "near k = (0.25, 0.5, 0.5)", "conduction_bottom_at": "Γ", "valence_spin_splitting_meV": 0, "valence_spin_splitting_coefficient_α_eV_Å": 0, "conduction_spin_splitting_meV": 0, "conduction_spin_splitting_coefficient_α_eV_Å": 0}, "ground_state": {"method": "r²SCAN", "program": "dft", "energy_above_hull_meV_per_atom": 2, "magnetic_order": "none"}, "notes_on_the_results": {"notes": ["Without the coupling, the valence edge at Γ has three levels within 46 meV. With it, the second pair of levels there lies 15 meV lower than the first, and the third 57 meV lower. The closest fit to one threefold level has a split-off energy of 25 meV. That doesn't count as a value, since unrelated levels can fit so small an energy by chance.", "Without the coupling, the conduction edge isn't a threefold level that lies clear of the other bands, so it gets no split-off energy.", "The remaining notes are on the crystal's structure and ground state.", "Without spin–orbit coupling, a wide gap in r²SCAN of an oxide of Bi is typically within about 10% of the measured edge of absorption."]}, "run_times": {"this_property": ["r²SCAN+SOC single point with band energies (22 atoms, 3×3×3 k-mesh, with a search for the band edges over many further k-points): 12 s on 16 vCPUs (AMD EPYC)."]}}